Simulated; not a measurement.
{"formula": "Cs2RhNp2Se6", "space_group": "P-1", "property": "orbital make-up of the electronic states", "method": {"name": "r²SCAN+rVV10, with Löwdin's projections of the states", "program": "our DFT code", "known_error": "In our tests on 61 crystals, our DFT code and VASP agreed within 0.05 eV on a centre and 1 point on a share nine times in ten, but another choice of orbitals often changes a share by 10 to 60% of itself, and typically moves a centre by 0.1 eV, or by 0.3 for an early metal's d and 0.7 for a metal's p."}, "notes": ["Our DFT code projects the states on free atoms' orbitals, made orthogonal by Löwdin's method, and our own script averages over energy, so counts and shares are approximate.", "A shell's centre is the mean energy of the middle 80% of its filled states, over all its element's atoms, and its marks are the means around their 10% and 90% points. Its count includes its share of the bonds, so a formally empty shell has one too.", "Energies are from the Fermi level, and states are counted down to −12 eV, or −17 for Cs 5p, Np 6d and Se 4p. A shell may have gaps between its marks, so its centre is a mean and needn't be a level. Weight in a distant band can pull a mark far out, and the centre too.", "In reality the 5f states of Np are much changed by spin–orbit coupling and by correlation, which are left out, so their figures are only a rough guide.", "Densities of states are of both spins, and are converged to about 5%, except beside narrow peaks and in dips. Those at the Fermi level are averaged over about 0.1 eV, so beside a steep edge they take in its tail.", "The empty d shell of Cs isn't projected on, though those of Ca, Sr and Ba are. So the other atoms' figures take in part of that weight, and can read up to about a fifth higher than they would beside one of those three.", "The rest of the states lies in shells that aren't named, such as most elements' outer s, or in no orbital, as between the atoms. Most metals' empty p shells aren't projected on, so their neighbours' counts and shares take in part of that weight.", "The d shell of Np is wide enough to take in part of the neighbours' states, so its weight in the filled states and at the Fermi level can be too high.", "These states are calculated without spin–orbit coupling, which would split Cs 5p and Se 4p.", "The remaining notes are on the crystal's structure and ground state.", "A partly filled 5f shell has several states in r²SCAN, and a calculation can end in one that is up to 0.1 eV per atom above the lowest, with another gap and another ranking of the magnetic orders. An order of the 5f electrons can distort a crystal far more here than it really does: in our tests it strained a cubic one by 3.5%.", "The ground state's moments on neptunium are the spins alone, without the orbital moments that spin–orbit coupling brings. The real moments on neptunium, and their order, may be quite different, or they may vanish.", "r²SCAN puts the filled 5f levels of neptunium too high and the empty ones too low, which can close a gap, and then makes its magnetic order unreliable.", "r²SCAN+rVV10 can give a metal moments that are too large, or that the real one lacks, and can choose the wrong order."], "caution": "The crystal's structure or ground state is in some doubt; see the notes after the results.", "values": {"filled_shells": {"Cs 5p": {"electrons_per_atom": 6.0, "centre_eV": -9.46, "lower_mark_eV": -9.9, "upper_mark_eV": -9.1}, "Rh 4d": {"electrons_per_atom": 7.9, "centre_eV": -2.72, "lower_mark_eV": -4.2, "upper_mark_eV": -1.1}, "Np 6d": {"electrons_per_atom": 2.1, "centre_eV": null, "lower_mark_eV": null, "upper_mark_eV": -1.7}, "Np 5f": {"electrons_per_atom": 4.1, "centre_eV": -0.98, "lower_mark_eV": -2.1, "upper_mark_eV": -0.4}, "Se 4p": {"electrons_per_atom": 4.6, "centre_eV": -2.84, "lower_mark_eV": -4.4, "upper_mark_eV": -1.4}}, "states_at_the_fermi_level_per_eV_per_atom": 0.23, "mean_states_per_eV_per_atom_in_ranges_from_the_fermi_level": {"−1.5 to 0 eV": 0.8, "−0.3 to 0 eV": 0.23, "0 to 0.3 eV": 0.18, "0 to 1.5 eV": 0.59}, "shares_at_the_fermi_level_percent": {"Np 5f": 68, "Se 4p": 20, "Np 6d": 5, "Rh 4d": 4, "the rest": 3}, "states_at_the_fermi_level_per_eV_per_atom_of_its_element": {"Rh 4d": 0.1, "Np 6d": 0.065, "Np 5f": 0.84, "Se 4p": 0.083}}, "structure": {"cell": {"a": 6.669, "b": 7.019, "c": 8.861, "alpha": 100.7, "beta": 95.88, "gamma": 117.83}, "sites": [["Cs", "2i", 0.1652, 0.8162, 0.502], ["Rh", "1a", 0, 0, 0], ["Np", "2i", 0.3384, 0.6812, 0.9994], ["Se", "2i", 0.072, 0.3723, 0.1776], ["Se", "2i", 0.2369, 0.2402, 0.8261], ["Se", "2i", 0.3661, 0.0736, 0.1886]], "relaxed_in": "r²SCAN+rVV10", "starting_structure": "a calculated one from the Alexandria database"}, "ground_state": {"method": "r²SCAN+rVV10", "program": "our DFT code", "energy_above_hull_meV_per_atom": 94, "magnetic_order": "ferromagnetic", "kind_of_order_is_decided_in_this_method": false}, "notes_on_the_results": {"notes": ["Part of Np 6d lies far down, among the s bands, which pull its lower mark down to −13.0 eV, and can pull its centre too, which comes out at −4.41 eV, so neither is given as a value.", "Within 1.5 eV of the Fermi level the density of states, per eV and atom and averaged over about 0.1 eV, is highest (1.42) at −0.95 eV. It stays above half of that from −2.88 to −0.63 eV, which reaches beyond those 1.5 eV. Within 1.5 eV of the Fermi level it is lowest (0.069) at +0.55 eV.", "The remaining notes are on the crystal's structure and ground state.", "The crystal's relaxation began in space group C2/m with 11 atoms in the primitive cell, and didn't keep that symmetry.", "The magnetic order is undecided, since the lowest states are too close to rank with confidence."]}, "run_times": {"this_property": ["Our DFT code, r²SCAN+rVV10 single point with density of states (22 atoms, 90 k-points, 480-point k-mesh for the density of states, spin-polarised): 25 min on 32 vCPUs (Intel Xeon)."]}}